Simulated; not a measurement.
{"material": "amorphous SiO₂/largely crystalline HfO₂ with an oxide layer of 75% Pb and 25% Sr", "family": "dipole layers between amorphous silica and largely crystalline hafnia", "design": {"dopant": "Pb", "codopant": "Sr", "share": 25}, "added_cations_1e14_per_cm2": {"Pb": 5.44, "Sr": 1.81}, "method": "Learned potentials made this structure. NEP89 quenched the two films, and PET-MAD relaxed them, and then, with every mass set to 25 u, melted the middle of the stack at 5000 K, held it at 3200 K for 4.5 ps, cooled it to 1400 K in 9 ps and then to 100 K, and relaxed it. r²SCAN at 500 eV (PAW, Γ point, dipole correction) then relaxed it for up to 12 steps, towards 0.12 eV/Å. Atoms tagged 0 stayed where the potentials put them, and those tagged 2 moved as one body. The undoped stacks' and crystalline oxides' values were calculated beforehand in the DFT code, with the same PAW files. A threshold shift is the vacuum step of a blank, which is the same stack with a layer of HfO₂, less this stack's.", "check_against_measurements": "This method missed its check: for six elements, differences between mean shifts were 0.32 V off, where 0.25 was allowed and predicting no change gives 0.44. That supports a large change's direction, and not its size. The other quantities are unchecked. No measured shift was compared for Pb. Measured with Sr alone, in other stacks: the most negative of five caps of unknown dose (Kirsch et al., Applied Physics Letters, 2008), whose shifts were 0.25 to 0.6 V in size (Sivasubramani et al., VLSI Symposium 2007).", "limits": "There is no silicon channel, gate metal or fixed charge, and the layer was put at the interface by hand. The potentials have no explicit long-range electrostatics. PET-MAD's energies favour large dipoles more than r²SCAN's do, so it probably exaggerates differences between layers. The slab's free faces can set its gap. The melt's height is fixed by an assumed volume for each oxide, which the added thickness mostly repeats.", "note": "This is one small glass. Its step scatters from glass to glass by 0.6 to 1.2 V, depending on the layer, so only the mean of many is a prediction. A state's shares are as the DFT code divides it among the atoms, and another division would give other shares.", "zero_of_the_shifts": "The blank only adds HfO₂ to HfO₂, which should shift nothing, yet its vacuum step lies 0.26 ± 0.05 V from that of the stack with no layer, for an unknown cause. So the zero of these shifts is unsure by about that much, and those from the blank were mostly more negative than the measured ones.", "threshold_shift_of_all_cells_V": {"mean": -1.01, "standard_error": 0.082, "cells": 128, "mean_from_the_stack_with_no_layer": -0.745}, "r2SCAN": {"vacuum_step_hafnia_less_silica_eV": 0.733, "slab_gap_eV": 2.828, "highest_filled_state_shares": {"O": 0.95, "Si": 0.0, "Hf": 0.05, "Pb": 0.0, "Sr": 0.0}, "lowest_empty_state_shares": {"O": 0.44, "Si": 0.03, "Hf": 0.02, "Pb": 0.51, "Sr": 0.0}, "threshold_shift_V": -2.413, "largest_force_left_eV_per_angstrom": 0.083, "dopants": {"Pb": {"effective_coordination_number": 3.53, "oxygen_bond_angstrom": 2.386, "share_of_its_oxygens_on_Si": 0.6, "share_of_its_oxygens_on_Hf": 0.6}, "Sr": {"effective_coordination_number": 6.13, "oxygen_bond_angstrom": 2.591, "share_of_its_oxygens_on_Si": 0.62, "share_of_its_oxygens_on_Hf": 0.46}}, "Si_O_Si_bridges": 42, "oxygens_on_one_Si": 12, "O_O_bonds": 0}, "structure_from_the_learned_potentials": {"cell_angstrom": [10.5, 10.5, 30.0], "elements": "O O Si O O Si O Si Si O O O Si O O O O O O O O O O Si O O O O O Si Si O Si Si O O O O Si O O O O Si Si O Si Si Si O O Si Si O Si O O O Si O O O Si O Si O O Si O O O Si O O Hf O O O Hf O Hf O O O O O O Hf O O Hf O O O O O Hf O Hf O Hf O Hf O Hf Hf O Hf Hf Hf O Hf O O Hf O O Hf O Hf O Hf O O O O O O O O Hf Hf O Hf O O O O Hf O Hf O O O Pb Pb O Pb Sr Pb Sr O Pb Pb O O O O O O", "tags": "1011100100000111101111000110011001011110001000101000001011010010000110101212212112111221121111211222112222122221212121221122122111121112222112121111111111111111", "positions_angstrom": [[7.792, 9.126, 11.633], [4.267, 9.809, 9.031], [4.774, 0.596, 14.848], [0.924, 8.759, 14.898], [3.066, 7.149, 17.296], [1.011, 0.326, 6.984], [6.202, 9.382, 7.111], [0.777, 9.544, 11.696], [4.406, 6.244, 7.453], [1.91, 1.123, 5.882], [3.037, 5.492, 7.843], [6.726, 3.792, 5.423], [10.164, 8.204, 6.871], [1.259, 6.625, 10.027], [0.394, 8.112, 12.238], [3.702, 10.077, 15.537], [7.783, 1.36, 11.679], [7.624, 4.59, 7.841], [4.656, 6.902, 13.244], [10.029, 10.474, 11.106], [6.203, 0.391, 15.612], [2.886, 1.275, 10.381], [8.337, 10.475, 8.101], [10.288, 6.881, 9.413], [7.386, 8.302, 9.15], [2.043, 4.119, 9.675], [2.039, 9.418, 10.684], [5.408, 3.419, 7.705], [9.9, 5.67, 8.407], [5.105, 6.164, 11.816], [8.628, 10.481, 12.025], [10.489, 1.35, 7.689], [3.357, 1.663, 6.409], [2.174, 5.455, 10.684], [8.288, 2.269, 6.77], [1.432, 5.026, 12.045], [3.761, 5.897, 10.912], [4.413, 2.149, 15.274], [7.634, 7.842, 10.651], [9.252, 4.658, 5.919], [2.946, 2.609, 7.69], [0.332, 9.541, 6.258], [6.374, 6.927, 11.148], [2.288, 4.052, 8.018], [7.985, 3.82, 6.451], [8.599, 2.178, 9.405], [8.043, 2.818, 10.775], [4.647, 9.438, 7.49], [2.799, 10.385, 9.574], [0.233, 6.815, 6.236], [1.908, 10.267, 8.208], [6.268, 4.406, 8.694], [8.918, 1.454, 8.008], [4.84, 5.424, 6.087], [3.188, 3.195, 14.807], [10.433, 8.205, 8.485], [5.609, 4.838, 12.688], [6.682, 3.701, 10.156], [7.622, 9.087, 7.765], [9.07, 6.978, 10.56], [4.16, 0.255, 6.637], [5.475, 5.844, 8.661], [0.147, 10.139, 14.402], [4.175, 7.852, 7.243], [10.364, 5.351, 6.874], [8.543, 8.26, 6.712], [1.026, 4.237, 7.017], [5.095, 5.531, 14.138], [9.183, 10.266, 13.565], [4.233, 2.712, 5.493], [1.171, 0.003, 13.048], [5.255, 3.833, 6.108], [9.617, 9.494, 19.385], [6.632, 0.712, 24.517], [4.74, 3.472, 19.298], [6.635, 4.211, 24.527], [1.381, 0.71, 24.517], [2.456, 7.905, 20.344], [2.676, 9.452, 24.148], [5.412, 1.732, 18.447], [6.518, 5.904, 20.397], [9.402, 2.459, 22.758], [5.725, 6.568, 18.465], [0.352, 4.261, 20.921], [8.399, 6.059, 17.286], [9.074, 7.711, 24.569], [6.68, 5.958, 22.565], [6.754, 1.772, 16.992], [6.723, 4.24, 18.993], [6.677, 9.461, 22.56], [1.249, 5.999, 20.265], [0.559, 0.727, 20.92], [8.285, 6.562, 20.108], [0.074, 7.605, 21.0], [6.681, 2.468, 22.563], [9.754, 8.675, 16.894], [6.618, 5.155, 17.179], [1.429, 5.956, 22.565], [2.679, 2.455, 24.151], [6.633, 7.713, 24.518], [4.009, 7.542, 19.196], [1.14, 4.364, 18.544], [7.928, 9.458, 24.143], [4.149, 9.454, 22.758], [0.015, 0.709, 23.043], [7.929, 2.457, 24.147], [0.632, 1.658, 18.415], [7.929, 5.958, 24.15], [2.678, 5.953, 24.152], [0.014, 7.708, 23.044], [3.822, 7.705, 24.575], [1.103, 7.86, 16.833], [3.827, 4.204, 24.577], [0.43, 6.939, 18.583], [5.263, 7.706, 23.047], [1.474, 9.528, 18.206], [4.151, 5.956, 22.764], [10.059, 0.126, 17.672], [1.38, 7.705, 24.52], [0.018, 4.209, 23.048], [1.058, 5.928, 16.135], [0.915, 9.292, 20.32], [9.073, 0.706, 24.568], [9.4, 9.46, 22.752], [5.375, 7.591, 20.808], [3.821, 0.7, 24.57], [1.431, 2.465, 22.564], [3.14, 5.536, 19.434], [5.243, 4.35, 20.99], [3.057, 2.413, 19.728], [2.595, 5.073, 17.337], [5.268, 4.208, 23.051], [4.721, 0.301, 13.262], [1.144, 2.528, 20.161], [4.491, 4.29, 17.466], [4.154, 2.458, 22.764], [1.427, 9.456, 22.561], [9.077, 4.207, 24.571], [5.263, 0.706, 23.045], [8.329, 1.084, 17.787], [8.926, 7.641, 18.589], [1.384, 4.208, 24.525], [0.101, 0.608, 15.663], [9.401, 5.958, 22.761], [6.404, 9.963, 19.89], [10.036, 4.266, 16.881], [7.257, 3.479, 16.272], [4.489, 2.054, 11.856], [0.93, 2.545, 11.618], [10.143, 6.112, 12.854], [3.012, 0.864, 17.652], [9.138, 3.647, 11.562], [5.818, 8.524, 16.673], [3.059, 8.881, 13.69], [7.307, 8.842, 18.261], [3.816, 4.723, 14.68], [2.214, 3.331, 16.078], [6.074, 5.921, 15.307], [2.734, 2.677, 13.34], [4.59, 9.35, 18.5]]}, "structure_after_r2SCAN": {"cell_angstrom": [10.5, 10.5, 30.0], "elements": "O O Si O O Si O Si Si O O O Si O O O O O O O O O O Si O O O O O Si Si O Si Si O O O O Si O O O O Si Si O Si Si Si O O Si Si O Si O O O Si O O O Si O Si O O Si O O O Si O O Hf O O O Hf O Hf O O O O O O Hf O O Hf O O O O O Hf O Hf O Hf O Hf O Hf Hf O Hf Hf Hf O Hf O O Hf O O Hf O Hf O Hf O O O O O O O O Hf Hf O Hf O O O O Hf O Hf O O O Pb Pb O Pb Sr Pb Sr O Pb Pb O O O O O O", "tags": "1011100100000111101111000110011001011110001000101000001011010010000110101212212112111221121111211222112222122221212121221122122111121112222112121111111111111111", "positions_angstrom": [[7.7, 9.062, 11.622], [4.267, 9.809, 9.031], [4.659, 0.792, 14.623], [0.822, 8.86, 14.674], [2.861, 7.266, 16.978], [1.011, 0.326, 6.984], [6.202, 9.382, 7.111], [0.683, 9.588, 11.582], [4.406, 6.244, 7.453], [1.91, 1.123, 5.882], [3.037, 5.492, 7.843], [6.726, 3.792, 5.423], [10.164, 8.204, 6.871], [1.276, 6.637, 9.97], [0.371, 8.154, 12.139], [3.508, 10.356, 15.285], [7.615, 1.284, 11.554], [7.624, 4.59, 7.841], [4.52, 7.007, 13.035], [9.893, 10.424, 10.961], [6.063, 0.534, 15.397], [2.854, 1.322, 10.293], [8.337, 10.475, 8.101], [10.288, 6.881, 9.413], [7.386, 8.302, 9.15], [2.005, 4.119, 9.658], [2.004, 9.463, 10.642], [5.408, 3.419, 7.705], [9.9, 5.67, 8.407], [5.044, 6.186, 11.688], [8.511, 10.448, 11.911], [10.489, 1.35, 7.689], [3.357, 1.663, 6.409], [2.143, 5.468, 10.665], [8.288, 2.269, 6.77], [1.462, 5.077, 12.051], [3.741, 5.892, 10.757], [4.367, 2.372, 15.006], [7.643, 7.783, 10.63], [9.252, 4.658, 5.919], [2.946, 2.609, 7.69], [0.332, 9.541, 6.258], [6.37, 6.859, 11.064], [2.288, 4.052, 8.018], [7.985, 3.82, 6.451], [8.599, 2.178, 9.405], [7.972, 2.764, 10.77], [4.647, 9.438, 7.49], [2.799, 10.406, 9.559], [0.233, 6.815, 6.236], [1.908, 10.267, 8.208], [6.268, 4.406, 8.694], [8.918, 1.454, 8.008], [4.84, 5.424, 6.087], [3.058, 3.322, 14.581], [10.433, 8.205, 8.485], [5.451, 4.882, 12.63], [6.647, 3.679, 10.13], [7.622, 9.087, 7.765], [9.063, 6.967, 10.513], [4.16, 0.255, 6.637], [5.475, 5.844, 8.661], [0.044, 10.244, 14.229], [4.175, 7.852, 7.243], [10.364, 5.351, 6.874], [8.543, 8.26, 6.712], [1.026, 4.237, 7.017], [4.881, 5.668, 13.998], [9.075, 10.322, 13.444], [4.233, 2.712, 5.493], [1.048, 0.126, 12.88], [5.255, 3.833, 6.108], [9.369, 9.575, 19.094], [6.32, 0.776, 24.179], [4.436, 3.57, 18.98], [6.323, 4.275, 24.189], [1.069, 0.774, 24.18], [2.201, 7.967, 20.045], [2.364, 9.516, 23.811], [5.105, 1.822, 18.154], [6.254, 5.963, 20.105], [9.09, 2.523, 22.42], [5.47, 6.628, 18.171], [0.058, 4.341, 20.563], [8.265, 6.113, 17.006], [8.762, 7.775, 24.232], [6.368, 6.022, 22.228], [6.503, 1.961, 16.762], [6.472, 4.26, 18.683], [6.365, 9.525, 22.222], [1.002, 6.068, 19.956], [0.266, 0.794, 20.593], [8.027, 6.564, 19.765], [-0.218, 7.658, 20.626], [6.369, 2.532, 22.226], [9.538, 8.77, 16.594], [6.474, 5.268, 16.938], [1.117, 6.02, 22.228], [2.367, 2.519, 23.814], [6.321, 7.776, 24.181], [3.779, 7.633, 18.915], [0.904, 4.489, 18.161], [7.616, 9.522, 23.806], [3.837, 9.518, 22.42], [-0.297, 0.773, 22.706], [7.617, 2.521, 23.81], [0.318, 1.79, 18.125], [7.617, 6.022, 23.813], [2.366, 6.017, 23.815], [-0.298, 7.772, 22.707], [3.51, 7.769, 24.238], [0.913, 8.009, 16.603], [3.515, 4.268, 24.24], [0.23, 7.006, 18.238], [4.951, 7.77, 22.71], [1.232, 9.647, 17.939], [3.839, 6.02, 22.427], [9.776, 0.227, 17.421], [1.068, 7.769, 24.183], [-0.294, 4.273, 22.71], [0.872, 6.08, 15.672], [0.674, 9.36, 20.047], [8.761, 0.77, 24.231], [9.088, 9.524, 22.414], [5.122, 7.664, 20.495], [3.509, 0.764, 24.233], [1.119, 2.529, 22.226], [2.894, 5.622, 19.081], [4.949, 4.436, 20.655], [2.755, 2.523, 19.424], [2.397, 5.203, 16.996], [4.956, 4.272, 22.714], [4.648, 0.44, 13.045], [0.852, 2.595, 19.891], [4.241, 4.373, 17.141], [3.842, 2.522, 22.426], [1.115, 9.52, 22.224], [8.765, 4.27, 24.234], [4.951, 0.77, 22.708], [8.05, 1.184, 17.532], [8.732, 7.702, 18.335], [1.072, 4.272, 24.188], [0.014, 0.72, 15.48], [9.089, 6.022, 22.424], [6.218, 10.059, 19.59], [9.844, 4.268, 16.556], [7.055, 3.619, 15.954], [4.428, 2.214, 11.681], [0.805, 2.631, 11.567], [10.454, 6.295, 13.339], [2.705, 1.012, 17.365], [9.036, 3.538, 11.618], [5.582, 8.649, 16.399], [3.024, 9.073, 13.478], [7.094, 8.858, 17.968], [3.553, 4.908, 14.503], [2.013, 3.378, 15.794], [5.828, 6.113, 15.158], [2.666, 2.758, 13.125], [4.353, 9.435, 18.214]]}, "run_times": ["melt and quench of 2 cells with the learned potential PET-MAD, 64 runs (160 atoms): 2,044 to 4,398 s each on 4 vCPUs (AMD EPYC, Intel Xeon).", "r²SCAN relaxation, 128 runs (160 atoms): 132 to 1,260 s each on 16 vCPUs (AMD EPYC, Intel Xeon).", "HSE06 single point, 4 runs (160 atoms): 402 to 963 s each on 16 vCPUs (AMD EPYC, Intel Xeon)."]}